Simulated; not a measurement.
{"formula": "YZnF5", "space_group": "C2/c", "property": "dielectric response", "method": {"name": "r²SCAN perturbation theory, at 0 K", "program": "dft", "known_error": "In our tests against measurements, in r²SCAN, electronic permittivities of main-group and closed-shell compounds were typically 4% too high (65 crystals), and static ones under 20 were 4% off (85, mostly measured at room temperature)."}, "notes": ["The indices and the reflectance, at normal incidence, hold well below the gap and above the vibrations, and the polarisability is by Clausius and Mossotti's relation. A single permittivity is a mean over directions, and the single index and the reflectance follow from the mean electronic permittivity. The principal indices are listed lowest first, and the birefringence is their spread.", "Tensors have x along a and y in the plane of a and b, and a Born tensor is that of the atom at its site's listed position, with a row for each direction of the field. An element's sites are numbered in the structure's order.", "The listed frequencies are harmonic, at Γ and transverse, with each degenerate set given once. Stability away from Γ wasn't calculated.", "The remaining notes are on the crystal's structure and ground state.", "The gap of a halide in r²SCAN is typically 25 to 35% too narrow, by our tests."], "values": {"static_permittivity": 8.12, "electronic_permittivity": 2.21, "ionic_permittivity": 5.92, "refractive_index": 1.49, "principal_refractive_indices": [1.478, 1.48, 1.497], "birefringence": 0.019, "reflectance_below_the_gap": 0.038, "electronic_polarisability_Å3_per_formula_unit": 6.95, "static_permittivity_tensor": [[6.26, 0, -1.25], [0, 9.37, 0], [-1.25, 0, 8.74]], "electronic_permittivity_tensor": [[2.23, 0, 0.02], [0, 2.19, 0], [0.02, 0, 2.2]], "born_charges_e": [{"site": "Y", "mean": 3.6, "tensor": [[3.74, 0, 0.02], [0, 3.39, 0], [0.04, 0, 3.67]]}, {"site": "Zn", "mean": 2.34, "tensor": [[2.38, -0.18, 0.13], [-0.17, 2.43, 0.24], [0.11, 0.17, 2.22]]}, {"site": "F1", "mean": -1.16, "tensor": [[-0.8, 0, 0.27], [0, -1.39, 0], [0.28, 0, -1.3]]}, {"site": "F2", "mean": -1.21, "tensor": [[-0.8, -0.12, 0.31], [-0.07, -1.49, 0.18], [0.31, 0.23, -1.33]]}, {"site": "F3", "mean": -1.18, "tensor": [[-1.86, -0.13, -0.53], [-0.09, -0.73, 0], [-0.53, -0.03, -0.96]]}], "infrared_active_frequencies_cm-1": [98, 103, 110, 129, 135, 169, 176, 189, 191, 206, 224, 239, 275, 276, 286, 336, 338, 416, 469, 490, 542], "permittivity_that_each_adds": [0.35, 0.43, 0.53, 1.2, 0.56, 0.07, 0.07, 0.11, 0.01, 0.56, 0.03, 0.49, 0.01, 0.0, 0.15, 0.48, 0.41, 0.02, 0.04, 0.39, 0.01], "other_optical_frequencies_cm-1": [46, 56, 82, 141, 160, 174, 193, 202, 238, 251, 269, 274, 345, 350, 390, 401, 544, 555], "highest_polar_longitudinal_frequency_cm-1": 621}, "structure": {"cell": {"a": 8.953, "b": 6.641, "c": 7.505, "beta": 114.47}, "sites": [["Y", "4e", 0, 0.4451, 0.25], ["Zn", "4a", 0, 0, 0], ["F", "4e", 0, 0.1073, 0.25], ["F", "8f", 0.0108, 0.3134, 0.9648], ["F", "8f", 0.2391, 0.0275, 0.6247]], "relaxed_in": "r²SCAN", "starting_structure": "a calculated one from the Alexandria database"}, "ground_state": {"method": "r²SCAN", "program": "dft", "energy_above_hull_meV_per_atom": 65, "magnetic_order": "none"}, "notes_on_the_results": {"notes": ["Of the 5.92 that the ions add to the mean permittivity, 1.20 comes from the vibration at 129 cm⁻¹ (kinetic energy 81% F and 15% Zn), 0.56 from that at 206 cm⁻¹ (76% F and 17% Zn) and 0.56 from that at 135 cm⁻¹ (50% Zn and 49% F). The lowest vibration that adds 0.1 or more is at 98 cm⁻¹ (55% F, 24% Zn and 21% Y), and adds 0.35. The polar vibrations' mean frequency, weighted by what each adds and taken over inverse squares, is 149 cm⁻¹.", "The lowest optical vibration's kinetic energy is 100% F, and the highest one's 94% F.", "The structure's symmetry forbids piezoelectricity."]}, "run_times": {"this_property": ["r²SCAN DFPT Γ-point phonons, permittivity and Born charges with their ground state (14 atoms, 48 k-points, further k-points of its own for the field's response): 30 s on 16 vCPUs (Intel Xeon)."]}}